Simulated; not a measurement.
{"formula": "PdSe0.5S0.5", "space_group": "P4_2/m", "property": "random alloy", "of": {"alloy": "PdSe1-xSx", "x": 0.5}, "method": {"name": "r²SCAN on a special quasirandom cell of 96 atoms, at 0 K and without the entropy of mixing; the gap is HSE06's without spin–orbit coupling, self-consistent on one k-point, plus what a dense mesh adds in the end members, and with degenerate band edges averaged", "program": "The DFT code, and icet 4.0 for the arrangement", "known_error": "In our tests on nine compounds of Pd, Pt or Ir without moments, none an oxide, fluoride or chloride, HSE06 missed the measured gap by 0.3 eV on average, either way."}, "notes": ["The distances are means over each shared site's 4 nearest atoms."], "structure": {"cell": {"a": 6.633, "c": 6.798}, "sites": [["Pd", "2c", 0, 0.5, 0], ["Pd", "2e", 0, 0, 0.25], ["Pd", "4j", 0.4682, 0.2588, 0], [{"Se": 0.5, "S": 0.5}, "8k", 0.1932, 0.3078, 0.2289]], "relaxed_in": "r²SCAN", "starting_structure": "one between the relaxed PdSe and PdS, both begun in the structure of PdSe, which is a calculated one from the Materials Project"}, "values": {"band_gap_eV": 0.49, "band_gap_with_spin_orbit_eV": null, "gap_type": "indirect", "valence_top_at": "X", "conduction_bottom_at": "Γ", "least_direct_gap_eV": 0.87, "bowing_at_this_x_eV": null, "end_members_gaps_in_this_structure_eV": {"PdSe": 0.28, "PdS": 0.85}, "mixing_energy_meV_per_atom": 11.0, "interaction_parameter_eV_per_shared_site": 0.088, "formation_energy_eV_per_atom": -0.417, "density_g_per_cm3": 7.19, "volume_Å3_per_atom": 18.69, "volume_above_vegards_law_percent": 0.0, "mean_nearest_neighbour_distances_Å": {"Pd–Se": 2.45, "Pd–S": 2.37}}, "ground_state": {"method": "r²SCAN", "program": "dft", "energy_above_hull_meV_per_atom": 15}, "notes_on_the_results": {"notes": ["The gap with spin–orbit coupling has no value, since an end member's gap in r²SCAN is too narrow for the coupling's change to be told. Taken as it stands, the coupling's change of 0.01 eV would give 0.50 eV.", "The bowing has no value, since PdSe's gap is so narrow that its bands may be inverted. Taken as they stand, the gaps would give 0.31 eV.", "Among measured and predicted phases the hull is of Pd3Se2S (P4_2/mbc) and PdS (P4_2/m), and lies 4 meV per atom below the end members in this structure, from which the mixing energy is taken.", "The structure is the supercell's average, in PdSe's symmetry, and the atoms lie up to 0.15 Å from its sites. A learned potential took the relaxation's first steps, and DFT finished it.", "The formation energy is relative to fcc Pd (ferromagnetic in r²SCAN, unlike the real metal; the moments lower that metal by about 10 meV per Pd atom), orthorhombic S₈ and trigonal Se."]}, "run_times": {"this_property": ["r²SCAN single point, 5 runs (16 atoms): from 17 s (96 k-points, light settings) to 69 s (250 k-points) on 4 vCPUs, summing to 3.2 min.", "r²SCAN relaxation (16 atoms, 128 k-points, 5 steps): 43 s on 4 vCPUs (Intel Xeon 6975P-C).", "r²SCAN single point with band energies, 3 runs (16 atoms, 128 k-points): from 18 s (bands at 18 k-points) to 50 s (bands at 117 k-points) on 4 vCPUs, summing to 87 s.", "r²SCAN single point with band energies (16 atoms, 128 k-points, bands at 361 k-points): 4 s on one H100 GPU.", "The learned potential PET-MAD, first guess at the structure, which DFT may not use (16 atoms): 43 s on 4 vCPUs (AMD EPYC).", "r²SCAN single point, 6 runs (16 atoms): from 8 s (48 k-points, light settings) to 21 s (48 k-points) on 4 vCPUs (AMD EPYC), summing to 80 s.", "r²SCAN relaxation, 2 runs: 10 s (16 atoms, 96 k-points, 5 steps) and 2.1 min (96 atoms, 2×2×2 k-mesh, 4 steps) on 16 vCPUs (AMD EPYC).", "r²SCAN single point with band energies, 2 runs: 11 s (16 atoms, 96 k-points, bands at 87 k-points) and 38 s (96 atoms, 1 k-point, bands at 4 k-points) on 16 vCPUs (AMD EPYC).", "r²SCAN single point with band energies, 3 runs (16 atoms, bands at 6 k-points): from 7 s (6 k-points) to 11 s (96 k-points) on 4 vCPUs (AMD EPYC), summing to 28 s.", "The learned potential PET-MAD, relaxations of the shaken end members, with the choice of their supercell (96 atoms): 65 s on 4 vCPUs (AMD EPYC).", "HSE06 single point with band energies, 4 runs (16 atoms, bands at 6 k-points): from 30 s to 92 s (both of those: 54 k-points) on 16 vCPUs, summing to 3.4 min.", "icet and the learned potential PET-MAD, search for a special quasirandom structure, and its relaxation to start DFT from (96 atoms): 66 s on 4 vCPUs (AMD EPYC).", "r²SCAN+SOC single point with band energies (16 atoms, 6 k-points, bands at 6 k-points): 12 s on 16 vCPUs (AMD EPYC).", "r²SCAN+SOC single point with band energies (16 atoms, 6 k-points, bands at 6 k-points): 18 s on 4 vCPUs (AMD EPYC).", "HSE06 single point with unfolded bands (96 atoms, 1 k-point, bands at 3 k-points): 33 min on 32 vCPUs (AMD EPYC).", "Together these used 20 vCPU-hours and 4 s of an H100.", "Its runs, timed or not, include those on its pure end members."]}}